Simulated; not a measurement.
{"material": "amorphous Ta₀.₉Pr₀.₁O₂.₄ on GaN", "family": "amorphous insulators on GaN and silicon carbide", "design": {"channel": "GaN", "host": "Ta", "guest": "Pr", "share": 0.1, "nitrogen": 0}, "what": "one periodic stack of amorphous Ta₀.₉Pr₀.₁O₂.₄ and GaN(0001), with two interfaces", "formula": "Ga120Pr3Ta27H18N120O81", "method": "Quenched from the melt with the learned potential PET-MAD, and partly relaxed in r²SCAN (our DFT code) with the channel's inner planes held. The barriers use this stack's line-up, HSE06 edges for the channel, and dielectric-dependent PBE0 edges for the vibrating glass. The channel is two mirrored halves, whose backs are capped with hydrogen and face each other across a gap.", "check_against_measurements": {"summary": "Barriers for holes were compared with 18 photoemission values from three groups, mostly of simple oxides on GaN. A change of insulator within one group's values was 0.63 eV off, against 1.03 eV for predicting no change, but among the metal oxides alone it was hardly better than predicting no change. Barriers for electrons failed the same check (1.6 eV off, no better than no change), and oxynitrides, the interface's own dipole and the other properties are unchecked.", "properties": {"barrier for holes": {"bar": "missed, with an error in a change of 0.63 eV, where 0.5 was allowed and predicting no change gives 1.03", "least_change_taken_as_resolved": "0.65 eV"}}, "failed": {"barrier for electrons": "an error in a change of 1.63 eV, against a bar of 0.50 and 1.60 for predicting no change"}}, "known_limit": "Against 12 measured cases on GaN and SiC, ten of this method's conduction edges were within about 0.8 eV, as often high as low. MgO's was about 3 eV too low, and that of an oxide of Al and Ti 1.5 eV too high. So a change in the barrier for electrons between insulators was no better than predicting none. Where our DFT code holds a lanthanide's 4f shell in the core, it uses pslibrary's PAW files with an added f projector. That projector was set by agreement with VASP, so a repeat in VASP isn't wholly independent.", "caveats": ["The learned potential treated Pr as La. DFT has Pr with its 4f shell in the core, so the edges leave out any 4f levels.", "By our own rule, a cell is partly crystallised if its cations' strongest Bragg peak is over half a perfect crystal's. Glassy ones have 0.15 to 0.4 of it, and some lie between.", "The hybrid's gaps of these glasses can miss those of real films by about 2 eV either way. Silica's is 9.9 eV against a measured 8.9 (Afanas'ev and Stesmans, 2000), and MgO's barriers on GaN are 2.3 eV for holes and 0.1 for electrons, against a measured 1.2 and 2.8 (Supardan and colleagues, 2019)."], "against_photoemission": "This very pair wasn't compared. In the check's Ta₂O₅ on GaN, the insulator's conduction edge over the channel's valence edge is 0.78 eV above one group's measured value, and the barrier for holes is 0.44 eV above one group's measured value. This design may miss by another amount.", "quench_ps": 13.8, "partly_crystallised": false, "strongest_bragg_peak_of_the_cations": 0.271, "barriers_ev": {"electrons": 1.562, "holes": 0.864}, "r2scan_gap_at_one_k_point_ev": 2.411, "largest_force_left_ev_angstrom": 0.092, "structure_from_learned_potential": {"lattice_angstrom": [[9.567, 5.524, 0.0], [-9.567, 5.524, 0.0], [0.0, 0.0, 46.967]], "sites_fractional": [["Ga", 0.0041, 0.4993, 0.593], ["Ga", 0.1711, 0.8324, 0.5986], ["Ga", 0.0059, 0.0046, 0.5979], ["Ga", 0.1684, 0.3341, 0.5969], ["Ga", 0.3322, 0.6648, 0.595], ["Ga", 0.3371, 0.17, 0.5993], ["Ga", 0.4995, 0.5036, 0.5965], ["Ga", 0.6614, 0.8487, 0.5983], ["Ga", 0.518, 0.9947, 0.5988], ["Ga", 0.6667, 0.3337, 0.5966], ["Ga", 0.8355, 0.6676, 0.5963], ["Ga", 0.8339, 0.1687, 0.6002], ["N", 0.1692, 0.6699, 0.582], ["N", 0.3439, 0.0021, 0.5878], ["N", 0.172, 0.1682, 0.5838], ["N", 0.3326, 0.4979, 0.5825], ["N", 0.4942, 0.8275, 0.5807], ["N", 0.5007, 0.3362, 0.5836], ["N", 0.6689, 0.6764, 0.5863], ["N", 0.8387, 0.0043, 0.585], ["N", 0.6704, 0.1693, 0.5842], ["N", 0.8334, 0.4991, 0.5828], ["N", 0.0045, 0.8366, 0.5847], ["N", 0.0009, 0.3297, 0.5829], ["Ga", 0.1678, 0.668, 0.5412], ["Ga", 0.3355, 0.0005, 0.5437], ["Ga", 0.1678, 0.1671, 0.5424], ["Ga", 0.3329, 0.4994, 0.5415], ["Ga", 0.4994, 0.8329, 0.5408], ["Ga", 0.4994, 0.3332, 0.5422], ["Ga", 0.6666, 0.6686, 0.5429], ["Ga", 0.8344, 0.0011, 0.5429], ["Ga", 0.6675, 0.1668, 0.5425], ["Ga", 0.8326, 0.4993, 0.5414], ["Ga", 0.0012, 0.8344, 0.5425], ["Ga", 0.9998, 0.3315, 0.5418], ["N", 0.0, 0.5, 0.5285], ["N", 0.1667, 0.8333, 0.5285], ["N", 0.0, 0.0, 0.5285], ["N", 0.1667, 0.3333, 0.5285], ["N", 0.3333, 0.6667, 0.5285], ["N", 0.3333, 0.1667, 0.5285], ["N", 0.5, 0.5, 0.5285], ["N", 0.6667, 0.8333, 0.5285], ["N", 0.5, 0.0, 0.5285], ["N", 0.6667, 0.3333, 0.5285], ["N", 0.8333, 0.6667, 0.5285], ["N", 0.8333, 0.1667, 0.5285], ["Ga", 0.0, 0.5, 0.4868], ["Ga", 0.1667, 0.8333, 0.4868], ["Ga", 0.0, 0.0, 0.4868], ["Ga", 0.1667, 0.3333, 0.4868], ["Ga", 0.3333, 0.6667, 0.4868], ["Ga", 0.3333, 0.1667, 0.4868], ["Ga", 0.5, 0.5, 0.4868], ["Ga", 0.6667, 0.8333, 0.4868], ["Ga", 0.5, 0.0, 0.4868], ["Ga", 0.6667, 0.3333, 0.4868], ["Ga", 0.8333, 0.6667, 0.4868], ["Ga", 0.8333, 0.1667, 0.4868], ["N", 0.1667, 0.6667, 0.4732], ["N", 0.3333, 1.0, 0.4732], ["N", 0.1667, 0.1667, 0.4732], ["N", 0.3333, 0.5, 0.4732], ["N", 0.5, 0.8333, 0.4732], ["N", 0.5, 0.3333, 0.4732], ["N", 0.6667, 0.6667, 0.4732], ["N", 0.8333, 1.0, 0.4732], ["N", 0.6667, 0.1667, 0.4732], ["N", 0.8333, 0.5, 0.4732], ["N", 0.0, 0.8333, 0.4732], ["N", 1.0, 0.3333, 0.4732], ["Ga", 0.1667, 0.6667, 0.4315], ["Ga", 0.3333, 1.0, 0.4315], ["Ga", 0.1667, 0.1667, 0.4315], ["Ga", 0.3333, 0.5, 0.4315], ["Ga", 0.5, 0.8333, 0.4315], ["Ga", 0.5, 0.3333, 0.4315], ["Ga", 0.6667, 0.6667, 0.4315], ["Ga", 0.8333, 1.0, 0.4315], ["Ga", 0.6667, 0.1667, 0.4315], ["Ga", 0.8333, 0.5, 0.4315], ["Ga", 0.0, 0.8333, 0.4315], ["Ga", 1.0, 0.3333, 0.4315], ["N", 0.0, 0.5, 0.4179], ["N", 0.1667, 0.8333, 0.4179], ["N", 0.0, 0.0, 0.4179], ["N", 0.1667, 0.3333, 0.4179], ["N", 0.3333, 0.6667, 0.4179], ["N", 0.3333, 0.1667, 0.4179], ["N", 0.5, 0.5, 0.4179], ["N", 0.6667, 0.8333, 0.4179], ["N", 0.5, 0.0, 0.4179], ["N", 0.6667, 0.3333, 0.4179], ["N", 0.8333, 0.6667, 0.4179], ["N", 0.8333, 0.1667, 0.4179], ["Ga", 0.0, 0.5, 0.3762], ["Ga", 0.1667, 0.8333, 0.3762], ["Ga", 0.0, 0.0, 0.3762], ["Ga", 0.1667, 0.3333, 0.3762], ["Ga", 0.3333, 0.6667, 0.3762], ["Ga", 0.3333, 0.1667, 0.3762], ["Ga", 0.5, 0.5, 0.3762], ["Ga", 0.6667, 0.8333, 0.3762], ["Ga", 0.5, 0.0, 0.3762], ["Ga", 0.6667, 0.3333, 0.3762], ["Ga", 0.8333, 0.6667, 0.3762], ["Ga", 0.8333, 0.1667, 0.3762], ["N", 0.1667, 0.6667, 0.3626], ["N", 0.3333, 1.0, 0.3626], ["N", 0.1667, 0.1667, 0.3626], ["N", 0.3333, 0.5, 0.3626], ["N", 0.5, 0.8333, 0.3626], ["N", 0.5, 0.3333, 0.3626], ["N", 0.6667, 0.6667, 0.3626], ["N", 0.8333, 1.0, 0.3626], ["N", 0.6667, 0.1667, 0.3626], ["N", 0.8333, 0.5, 0.3626], ["N", 0.0, 0.8333, 0.3626], ["N", 1.0, 0.3333, 0.3626], ["H", 0.3333, 1.0, 0.3408], ["H", 0.1667, 0.1667, 0.3408], ["H", 0.3333, 0.5, 0.3408], ["H", 0.5, 0.8333, 0.3408], ["H", 0.6667, 0.6667, 0.3408], ["H", 0.6667, 0.1667, 0.3408], ["H", 0.8333, 0.5, 0.3408], ["H", 0.0, 0.8333, 0.3408], ["H", 1.0, 0.3333, 0.3408], ["Ga", 0.9976, 0.5007, 0.0008], ["Ga", 0.1648, 0.8313, 0.0016], ["Ga", 0.0015, 0.002, 0.9985], ["Ga", 0.1651, 0.3351, 0.9986], ["Ga", 0.3282, 0.6632, 0.0013], ["Ga", 0.334, 0.1682, 0.0006], ["Ga", 0.4989, 0.5022, 0.0027], ["Ga", 0.6679, 0.8387, 0.0001], ["Ga", 0.5021, 0.0006, 0.0009], ["Ga", 0.6671, 0.3377, 0.0001], ["Ga", 0.8289, 0.6681, 0.9991], ["Ga", 0.8336, 0.1713, 0.9994], ["N", 0.1629, 0.6661, 0.0147], ["N", 0.3341, 0.0002, 0.0138], ["N", 0.167, 0.1687, 0.0124], ["N", 0.3299, 0.4976, 0.0144], ["N", 0.497, 0.832, 0.0134], ["N", 0.4991, 0.3329, 0.0141], ["N", 0.6663, 0.6727, 0.0142], ["N", 0.8375, 0.0055, 0.013], ["N", 0.6654, 0.1686, 0.0136], ["N", 0.833, 0.5046, 0.0139], ["N", 0.998, 0.8344, 0.0126], ["N", 0.9993, 0.3341, 0.0138], ["Ga", 0.166, 0.6663, 0.0558], ["Ga", 0.3338, 0.0002, 0.0554], ["Ga", 0.1665, 0.1672, 0.0546], ["Ga", 0.3323, 0.4991, 0.0556], ["Ga", 0.4997, 0.833, 0.0553], ["Ga", 0.5001, 0.3328, 0.0555], ["Ga", 0.6673, 0.6681, 0.0554], ["Ga", 0.8345, 0.0011, 0.0548], ["Ga", 0.6669, 0.1672, 0.0552], ["Ga", 0.8336, 0.501, 0.0552], ["Ga", 0.9992, 0.8334, 0.0548], ["Ga", 0.0001, 0.3332, 0.0551], ["N", 0.0, 0.5, 0.0689], ["N", 0.1667, 0.8333, 0.0689], ["N", 0.0, 0.0, 0.0689], ["N", 0.1667, 0.3333, 0.0689], ["N", 0.3333, 0.6667, 0.0689], ["N", 0.3333, 0.1667, 0.0689], ["N", 0.5, 0.5, 0.0689], ["N", 0.6667, 0.8333, 0.0689], ["N", 0.5, 0.0, 0.0689], ["N", 0.6667, 0.3333, 0.0689], ["N", 0.8333, 0.6667, 0.0689], ["N", 0.8333, 0.1667, 0.0689], ["Ga", 0.0, 0.5, 0.1106], ["Ga", 0.1667, 0.8333, 0.1106], ["Ga", 0.0, 0.0, 0.1106], ["Ga", 0.1667, 0.3333, 0.1106], ["Ga", 0.3333, 0.6667, 0.1106], ["Ga", 0.3333, 0.1667, 0.1106], ["Ga", 0.5, 0.5, 0.1106], ["Ga", 0.6667, 0.8333, 0.1106], ["Ga", 0.5, 0.0, 0.1106], ["Ga", 0.6667, 0.3333, 0.1106], ["Ga", 0.8333, 0.6667, 0.1106], ["Ga", 0.8333, 0.1667, 0.1106], ["N", 0.1667, 0.6667, 0.1242], ["N", 0.3333, 1.0, 0.1242], ["N", 0.1667, 0.1667, 0.1242], ["N", 0.3333, 0.5, 0.1242], ["N", 0.5, 0.8333, 0.1242], ["N", 0.5, 0.3333, 0.1242], ["N", 0.6667, 0.6667, 0.1242], ["N", 0.8333, 1.0, 0.1242], ["N", 0.6667, 0.1667, 0.1242], ["N", 0.8333, 0.5, 0.1242], ["N", 0.0, 0.8333, 0.1242], ["N", 1.0, 0.3333, 0.1242], ["Ga", 0.1667, 0.6667, 0.1659], ["Ga", 0.3333, 1.0, 0.1659], ["Ga", 0.1667, 0.1667, 0.1659], ["Ga", 0.3333, 0.5, 0.1659], ["Ga", 0.5, 0.8333, 0.1659], ["Ga", 0.5, 0.3333, 0.1659], ["Ga", 0.6667, 0.6667, 0.1659], ["Ga", 0.8333, 1.0, 0.1659], ["Ga", 0.6667, 0.1667, 0.1659], ["Ga", 0.8333, 0.5, 0.1659], ["Ga", 0.0, 0.8333, 0.1659], ["Ga", 1.0, 0.3333, 0.1659], ["N", 0.0, 0.5, 0.1795], ["N", 0.1667, 0.8333, 0.1795], ["N", 0.0, 0.0, 0.1795], ["N", 0.1667, 0.3333, 0.1795], ["N", 0.3333, 0.6667, 0.1795], ["N", 0.3333, 0.1667, 0.1795], ["N", 0.5, 0.5, 0.1795], ["N", 0.6667, 0.8333, 0.1795], ["N", 0.5, 0.0, 0.1795], ["N", 0.6667, 0.3333, 0.1795], ["N", 0.8333, 0.6667, 0.1795], ["N", 0.8333, 0.1667, 0.1795], ["Ga", 0.0, 0.5, 0.2212], ["Ga", 0.1667, 0.8333, 0.2212], ["Ga", 0.0, 0.0, 0.2212], ["Ga", 0.1667, 0.3333, 0.2212], ["Ga", 0.3333, 0.6667, 0.2212], ["Ga", 0.3333, 0.1667, 0.2212], ["Ga", 0.5, 0.5, 0.2212], ["Ga", 0.6667, 0.8333, 0.2212], ["Ga", 0.5, 0.0, 0.2212], ["Ga", 0.6667, 0.3333, 0.2212], ["Ga", 0.8333, 0.6667, 0.2212], ["Ga", 0.8333, 0.1667, 0.2212], ["N", 0.1667, 0.6667, 0.2348], ["N", 0.3333, 1.0, 0.2348], ["N", 0.1667, 0.1667, 0.2348], ["N", 0.3333, 0.5, 0.2348], ["N", 0.5, 0.8333, 0.2348], ["N", 0.5, 0.3333, 0.2348], ["N", 0.6667, 0.6667, 0.2348], ["N", 0.8333, 1.0, 0.2348], ["N", 0.6667, 0.1667, 0.2348], ["N", 0.8333, 0.5, 0.2348], ["N", 0.0, 0.8333, 0.2348], ["N", 1.0, 0.3333, 0.2348], ["H", 0.3333, 1.0, 0.2565], ["H", 0.1667, 0.1667, 0.2565], ["H", 0.3333, 0.5, 0.2565], ["H", 0.5, 0.8333, 0.2565], ["H", 0.6667, 0.6667, 0.2565], ["H", 0.6667, 0.1667, 0.2565], ["H", 0.8333, 0.5, 0.2565], ["H", 0.0, 0.8333, 0.2565], ["H", 1.0, 0.3333, 0.2565], ["O", 0.1259, 0.0337, 0.7757], ["Ta", 0.354, 0.3295, 0.8969], ["O", 0.8667, 0.2242, 0.6383], ["O", 0.3029, 0.4616, 0.9119], ["O", 0.6333, 0.8237, 0.8315], ["O", 0.9121, 0.3617, 0.8028], ["O", 0.8165, 0.1037, 0.8326], ["O", 0.334, 0.3529, 0.6803], ["O", 0.1061, 0.6222, 0.7727], ["O", 0.1461, 0.3406, 0.9592], ["O", 0.7832, 0.5208, 0.7868], ["Ta", 0.8134, 0.6781, 0.7643], ["O", 0.4375, 0.4363, 0.865], ["O", 0.5086, 0.5022, 0.9644], ["O", 0.0413, 0.5122, 0.6315], ["Ta", 0.5018, 0.7053, 0.7286], ["O", 0.6717, 0.6765, 0.734], ["O", 0.8497, 0.6044, 0.7314], ["O", 0.0368, 0.0422, 0.637], ["Ta", 0.3003, 0.0114, 0.8634], ["O", 0.9894, 0.4115, 0.9129], ["O", 0.491, 0.2553, 0.6932], ["O", 0.3244, 0.6875, 0.737], ["Ta", 0.8178, 0.3567, 0.934], ["O", 0.1893, 0.5046, 0.6792], ["O", 0.1395, 0.0561, 0.6953], ["Ta", 0.9952, 0.645, 0.6554], ["Ta", 0.6471, 0.021, 0.7481], ["O", 0.6427, 0.2582, 0.8307], ["O", 0.2592, 0.6586, 0.9113], ["Ta", 0.3558, 0.5397, 0.6612], ["O", 0.7918, 0.0561, 0.7797], ["Ta", 0.4638, 0.8277, 0.829], ["Ta", 0.2854, 0.7899, 0.7639], ["O", 0.9285, 0.4649, 0.6784], ["Ta", 0.0033, 0.0169, 0.9199], ["O", 0.5403, 0.8723, 0.9112], ["O", 0.2875, 0.0936, 0.827], ["O", 0.2866, 0.9785, 0.9054], ["Ta", 0.4327, 0.68, 0.9006], ["O", 0.5, 0.0033, 0.9589], ["Ta", 0.7434, 0.1892, 0.8091], ["O", 0.5569, 0.0022, 0.8118], ["Ta", 0.6857, 0.0187, 0.9345], ["O", 0.3586, 0.7307, 0.7981], ["O", 0.7273, 0.533, 0.8537], ["Ta", 0.9625, 0.5516, 0.7994], ["O", 0.8453, 0.0361, 0.9144], ["O", 0.5875, 0.641, 0.9131], ["O", 0.6296, 0.9581, 0.6267], ["Pr", 0.4493, 0.1747, 0.7815], ["O", 0.5584, 0.366, 0.749], ["O", 0.2929, 0.1814, 0.7404], ["O", 0.7947, 0.6674, 0.9605], ["O", 0.6669, 0.1877, 0.7713], ["Ta", 0.1146, 0.9356, 0.8092], ["Ta", 0.7956, 0.9393, 0.8101], ["O", 0.7853, 0.4943, 0.9149], ["O", 0.0172, 0.0076, 0.9587], ["Ta", 0.1551, 0.1717, 0.6638], ["O", 0.4947, 0.3548, 0.9202], ["O", 0.982, 0.7582, 0.7905], ["O", 0.6297, 0.3211, 0.6355], ["O", 0.8501, 0.633, 0.6344], ["O", 0.7549, 0.7816, 0.7874], ["O", 0.1737, 0.346, 0.637], ["Ta", 0.3321, 0.9899, 0.944], ["O", 0.4814, 0.4892, 0.6364], ["O", 0.2561, 0.8968, 0.7949], ["O", 0.96, 0.8506, 0.9052], ["Ta", 0.6454, 0.5408, 0.9375], ["O", 0.5702, 0.8898, 0.7114], ["O", 0.1881, 0.8415, 0.9619], ["O", 0.6905, 0.3728, 0.9615], ["O", 0.3631, 0.6608, 0.6331], ["Pr", 0.9355, 0.652, 0.8769], ["O", 0.9924, 0.4832, 0.9613], ["O", 0.4969, 0.3759, 0.8102], ["O", 0.284, 0.6271, 0.9639], ["Ta", 0.561, 0.3736, 0.8449], ["O", 0.8074, 0.1872, 0.9606], ["Ta", 0.0113, 0.3715, 0.6614], ["O", 0.1704, 0.1581, 0.901], ["O", 0.5814, 0.8266, 0.7606], ["O", 0.9617, 0.9596, 0.8245], ["O", 0.4173, 0.6931, 0.8624], ["O", 0.1149, 0.8772, 0.8536], ["Ta", 0.1228, 0.9854, 0.7345], ["O", 0.7932, 0.8381, 0.6838], ["O", 0.1489, 0.7929, 0.6372], ["O", 0.018, 0.6068, 0.8359], ["Ta", 0.1568, 0.4921, 0.9384], ["O", 0.7696, 0.1261, 0.7198], ["O", 0.4057, 0.4963, 0.7322], ["Ta", 0.5151, 0.352, 0.6593], ["O", 0.3319, 0.1983, 0.6394], ["O", 0.392, 0.9176, 0.8553], ["Pr", 0.7444, 0.0095, 0.6763], ["O", 0.6782, 0.8964, 0.9627], ["O", 0.4891, 0.6595, 0.6863], ["Ta", 0.4304, 0.3443, 0.7231], ["O", 0.3319, 0.1389, 0.9609], ["O", 0.4491, 0.973, 0.7532], ["O", 0.4264, 0.2099, 0.8724], ["O", 0.9751, 0.7379, 0.6864], ["O", 0.0191, 0.2127, 0.6804], ["O", 0.1887, 0.8649, 0.7382], ["Ta", 0.7873, 0.6833, 0.7005], ["O", 0.6504, 0.5214, 0.6815], ["O", 0.9332, 0.8642, 0.7386], ["O", 0.6924, 0.1853, 0.9159]]}, "structure_after_r2scan": {"lattice_angstrom": [[9.567, 5.524, 0.0], [-9.567, 5.524, 0.0], [0.0, 0.0, 46.967]], "sites_fractional": [["Ga", 0.0026, 0.4967, 0.5932], ["Ga", 0.1679, 0.8286, 0.5987], ["Ga", 0.0035, 0.0015, 0.598], ["Ga", 0.1663, 0.331, 0.597], ["Ga", 0.3306, 0.6615, 0.5949], ["Ga", 0.3339, 0.166, 0.5983], ["Ga", 0.4979, 0.5004, 0.5969], ["Ga", 0.6598, 0.8457, 0.5985], ["Ga", 0.5157, 0.9915, 0.599], ["Ga", 0.6653, 0.3307, 0.5964], ["Ga", 0.8329, 0.6641, 0.5966], ["Ga", 0.833, 0.167, 0.6001], ["N", 0.1677, 0.667, 0.5821], ["N", 0.341, 0.9983, 0.5876], ["N", 0.1695, 0.1654, 0.5835], ["N", 0.3314, 0.4947, 0.5825], ["N", 0.493, 0.8251, 0.5808], ["N", 0.4991, 0.3335, 0.5835], ["N", 0.667, 0.6734, 0.5863], ["N", 0.8366, 0.002, 0.585], ["N", 0.6686, 0.1658, 0.5841], ["N", 0.8321, 0.4966, 0.5828], ["N", 0.0017, 0.8332, 0.5847], ["N", 0.9997, 0.3277, 0.5828], ["Ga", 0.1677, 0.6677, 0.5413], ["Ga", 0.3352, 0.9997, 0.5437], ["Ga", 0.1672, 0.1669, 0.5423], ["Ga", 0.3328, 0.499, 0.5417], ["Ga", 0.4993, 0.8327, 0.5408], ["Ga", 0.4994, 0.3332, 0.5422], ["Ga", 0.6664, 0.6685, 0.5431], ["Ga", 0.8341, 0.0008, 0.543], ["Ga", 0.6673, 0.1663, 0.5426], ["Ga", 0.8326, 0.4992, 0.5416], ["Ga", 0.0007, 0.8339, 0.5427], ["Ga", 0.9997, 0.3313, 0.5418], ["N", 0.0, 0.5, 0.5285], ["N", 0.1667, 0.8333, 0.5285], ["N", 0.0, 0.0, 0.5285], ["N", 0.1667, 0.3333, 0.5285], ["N", 0.3333, 0.6667, 0.5285], ["N", 0.3333, 0.1667, 0.5285], ["N", 0.5, 0.5, 0.5285], ["N", 0.6667, 0.8333, 0.5285], ["N", 0.5, 0.0, 0.5285], ["N", 0.6667, 0.3333, 0.5285], ["N", 0.8333, 0.6667, 0.5285], ["N", 0.8333, 0.1667, 0.5285], ["Ga", 0.0, 0.5, 0.4868], ["Ga", 0.1667, 0.8333, 0.4868], ["Ga", 0.0, 0.0, 0.4868], ["Ga", 0.1667, 0.3333, 0.4868], ["Ga", 0.3333, 0.6667, 0.4868], ["Ga", 0.3333, 0.1667, 0.4868], ["Ga", 0.5, 0.5, 0.4868], ["Ga", 0.6667, 0.8333, 0.4868], ["Ga", 0.5, 0.0, 0.4868], ["Ga", 0.6667, 0.3333, 0.4868], ["Ga", 0.8333, 0.6667, 0.4868], ["Ga", 0.8333, 0.1667, 0.4868], ["N", 0.1667, 0.6667, 0.4732], ["N", 0.3333, 1.0, 0.4732], ["N", 0.1667, 0.1667, 0.4732], ["N", 0.3333, 0.5, 0.4732], ["N", 0.5, 0.8333, 0.4732], ["N", 0.5, 0.3333, 0.4732], ["N", 0.6667, 0.6667, 0.4732], ["N", 0.8333, 1.0, 0.4732], ["N", 0.6667, 0.1667, 0.4732], ["N", 0.8333, 0.5, 0.4732], ["N", 0.0, 0.8333, 0.4732], ["N", 1.0, 0.3333, 0.4732], ["Ga", 0.1667, 0.6667, 0.4315], ["Ga", 0.3333, 1.0, 0.4315], ["Ga", 0.1667, 0.1667, 0.4315], ["Ga", 0.3333, 0.5, 0.4315], ["Ga", 0.5, 0.8333, 0.4315], ["Ga", 0.5, 0.3333, 0.4315], ["Ga", 0.6667, 0.6667, 0.4315], ["Ga", 0.8333, 1.0, 0.4315], ["Ga", 0.6667, 0.1667, 0.4315], ["Ga", 0.8333, 0.5, 0.4315], ["Ga", 0.0, 0.8333, 0.4315], ["Ga", 1.0, 0.3333, 0.4315], ["N", 0.0, 0.5, 0.4179], ["N", 0.1667, 0.8333, 0.4179], ["N", 0.0, 0.0, 0.4179], ["N", 0.1667, 0.3333, 0.4179], ["N", 0.3333, 0.6667, 0.4179], ["N", 0.3333, 0.1667, 0.4179], ["N", 0.5, 0.5, 0.4179], ["N", 0.6667, 0.8333, 0.4179], ["N", 0.5, 0.0, 0.4179], ["N", 0.6667, 0.3333, 0.4179], ["N", 0.8333, 0.6667, 0.4179], ["N", 0.8333, 0.1667, 0.4179], ["Ga", 0.0, 0.5, 0.3762], ["Ga", 0.1667, 0.8333, 0.3762], ["Ga", 0.0, 0.0, 0.3762], ["Ga", 0.1667, 0.3333, 0.3762], ["Ga", 0.3333, 0.6667, 0.3762], ["Ga", 0.3333, 0.1667, 0.3762], ["Ga", 0.5, 0.5, 0.3762], ["Ga", 0.6667, 0.8333, 0.3762], ["Ga", 0.5, 0.0, 0.3762], ["Ga", 0.6667, 0.3333, 0.3762], ["Ga", 0.8333, 0.6667, 0.3762], ["Ga", 0.8333, 0.1667, 0.3762], ["N", 0.1667, 0.6667, 0.3626], ["N", 0.3333, 1.0, 0.3626], ["N", 0.1667, 0.1667, 0.3626], ["N", 0.3333, 0.5, 0.3626], ["N", 0.5, 0.8333, 0.3626], ["N", 0.5, 0.3333, 0.3626], ["N", 0.6667, 0.6667, 0.3626], ["N", 0.8333, 1.0, 0.3626], ["N", 0.6667, 0.1667, 0.3626], ["N", 0.8333, 0.5, 0.3626], ["N", 0.0, 0.8333, 0.3626], ["N", 1.0, 0.3333, 0.3626], ["H", 0.3333, 1.0, 0.3408], ["H", 0.1667, 0.1667, 0.3408], ["H", 0.3333, 0.5, 0.3408], ["H", 0.5, 0.8333, 0.3408], ["H", 0.6667, 0.6667, 0.3408], ["H", 0.6667, 0.1667, 0.3408], ["H", 0.8333, 0.5, 0.3408], ["H", 0.0, 0.8333, 0.3408], ["H", 1.0, 0.3333, 0.3408], ["Ga", 0.9985, 0.5012, 0.0004], ["Ga", 0.1649, 0.8316, 0.0016], ["Ga", 0.0013, 0.0024, 0.9989], ["Ga", 0.1657, 0.3351, 0.9989], ["Ga", 0.3289, 0.6635, 0.0012], ["Ga", 0.3342, 0.1688, 0.0006], ["Ga", 0.4997, 0.5028, 0.0025], ["Ga", 0.6687, 0.8396, 0.0], ["Ga", 0.5027, 0.0012, 0.0011], ["Ga", 0.668, 0.3385, 0.9997], ["Ga", 0.8299, 0.6686, 0.999], ["Ga", 0.8342, 0.1719, 0.9994], ["N", 0.1637, 0.6666, 0.0146], ["N", 0.3345, 0.0006, 0.0138], ["N", 0.1674, 0.1687, 0.0128], ["N", 0.3311, 0.4982, 0.0145], ["N", 0.4976, 0.8325, 0.0135], ["N", 0.5002, 0.3335, 0.014], ["N", 0.6673, 0.6735, 0.0141], ["N", 0.8376, 0.0063, 0.0133], ["N", 0.6661, 0.1697, 0.0135], ["N", 0.8339, 0.5049, 0.0138], ["N", 0.9986, 0.8347, 0.0128], ["N", 0.9999, 0.3349, 0.0138], ["Ga", 0.1659, 0.6662, 0.0557], ["Ga", 0.3338, 0.0002, 0.0554], ["Ga", 0.1665, 0.1673, 0.0547], ["Ga", 0.3324, 0.4991, 0.0555], ["Ga", 0.4997, 0.8329, 0.0552], ["Ga", 0.5003, 0.3329, 0.0554], ["Ga", 0.6674, 0.6682, 0.0553], ["Ga", 0.8344, 0.0014, 0.0548], ["Ga", 0.667, 0.1675, 0.0551], ["Ga", 0.8337, 0.501, 0.0551], ["Ga", 0.9991, 0.8333, 0.0548], ["Ga", 0.0001, 0.3334, 0.055], ["N", 0.0, 0.5, 0.0689], ["N", 0.1667, 0.8333, 0.0689], ["N", 0.0, 0.0, 0.0689], ["N", 0.1667, 0.3333, 0.0689], ["N", 0.3333, 0.6667, 0.0689], ["N", 0.3333, 0.1667, 0.0689], ["N", 0.5, 0.5, 0.0689], ["N", 0.6667, 0.8333, 0.0689], ["N", 0.5, 0.0, 0.0689], ["N", 0.6667, 0.3333, 0.0689], ["N", 0.8333, 0.6667, 0.0689], ["N", 0.8333, 0.1667, 0.0689], ["Ga", 0.0, 0.5, 0.1106], ["Ga", 0.1667, 0.8333, 0.1106], ["Ga", 0.0, 0.0, 0.1106], ["Ga", 0.1667, 0.3333, 0.1106], ["Ga", 0.3333, 0.6667, 0.1106], ["Ga", 0.3333, 0.1667, 0.1106], ["Ga", 0.5, 0.5, 0.1106], ["Ga", 0.6667, 0.8333, 0.1106], ["Ga", 0.5, 0.0, 0.1106], ["Ga", 0.6667, 0.3333, 0.1106], ["Ga", 0.8333, 0.6667, 0.1106], ["Ga", 0.8333, 0.1667, 0.1106], ["N", 0.1667, 0.6667, 0.1242], ["N", 0.3333, 1.0, 0.1242], ["N", 0.1667, 0.1667, 0.1242], ["N", 0.3333, 0.5, 0.1242], ["N", 0.5, 0.8333, 0.1242], ["N", 0.5, 0.3333, 0.1242], ["N", 0.6667, 0.6667, 0.1242], ["N", 0.8333, 1.0, 0.1242], ["N", 0.6667, 0.1667, 0.1242], ["N", 0.8333, 0.5, 0.1242], ["N", 0.0, 0.8333, 0.1242], ["N", 1.0, 0.3333, 0.1242], ["Ga", 0.1667, 0.6667, 0.1659], ["Ga", 0.3333, 1.0, 0.1659], ["Ga", 0.1667, 0.1667, 0.1659], ["Ga", 0.3333, 0.5, 0.1659], ["Ga", 0.5, 0.8333, 0.1659], ["Ga", 0.5, 0.3333, 0.1659], ["Ga", 0.6667, 0.6667, 0.1659], ["Ga", 0.8333, 1.0, 0.1659], ["Ga", 0.6667, 0.1667, 0.1659], ["Ga", 0.8333, 0.5, 0.1659], ["Ga", 0.0, 0.8333, 0.1659], ["Ga", 1.0, 0.3333, 0.1659], ["N", 0.0, 0.5, 0.1795], ["N", 0.1667, 0.8333, 0.1795], ["N", 0.0, 0.0, 0.1795], ["N", 0.1667, 0.3333, 0.1795], ["N", 0.3333, 0.6667, 0.1795], ["N", 0.3333, 0.1667, 0.1795], ["N", 0.5, 0.5, 0.1795], ["N", 0.6667, 0.8333, 0.1795], ["N", 0.5, 0.0, 0.1795], ["N", 0.6667, 0.3333, 0.1795], ["N", 0.8333, 0.6667, 0.1795], ["N", 0.8333, 0.1667, 0.1795], ["Ga", 0.0, 0.5, 0.2212], ["Ga", 0.1667, 0.8333, 0.2212], ["Ga", 0.0, 0.0, 0.2212], ["Ga", 0.1667, 0.3333, 0.2212], ["Ga", 0.3333, 0.6667, 0.2212], ["Ga", 0.3333, 0.1667, 0.2212], ["Ga", 0.5, 0.5, 0.2212], ["Ga", 0.6667, 0.8333, 0.2212], ["Ga", 0.5, 0.0, 0.2212], ["Ga", 0.6667, 0.3333, 0.2212], ["Ga", 0.8333, 0.6667, 0.2212], ["Ga", 0.8333, 0.1667, 0.2212], ["N", 0.1667, 0.6667, 0.2348], ["N", 0.3333, 1.0, 0.2348], ["N", 0.1667, 0.1667, 0.2348], ["N", 0.3333, 0.5, 0.2348], ["N", 0.5, 0.8333, 0.2348], ["N", 0.5, 0.3333, 0.2348], ["N", 0.6667, 0.6667, 0.2348], ["N", 0.8333, 1.0, 0.2348], ["N", 0.6667, 0.1667, 0.2348], ["N", 0.8333, 0.5, 0.2348], ["N", 0.0, 0.8333, 0.2348], ["N", 1.0, 0.3333, 0.2348], ["H", 0.3333, 1.0, 0.2565], ["H", 0.1667, 0.1667, 0.2565], ["H", 0.3333, 0.5, 0.2565], ["H", 0.5, 0.8333, 0.2565], ["H", 0.6667, 0.6667, 0.2565], ["H", 0.6667, 0.1667, 0.2565], ["H", 0.8333, 0.5, 0.2565], ["H", 0.0, 0.8333, 0.2565], ["H", 1.0, 0.3333, 0.2565], ["O", 0.1703, 0.0566, 0.7768], ["Ta", 0.3517, 0.3232, 0.8982], ["O", 0.8611, 0.2161, 0.6384], ["O", 0.3082, 0.4594, 0.9139], ["O", 0.648, 0.8387, 0.8351], ["O", 0.8991, 0.3734, 0.8016], ["O", 0.8209, 0.1229, 0.8321], ["O", 0.3257, 0.343, 0.6792], ["O", 0.1025, 0.6292, 0.7733], ["O", 0.1483, 0.3382, 0.9599], ["O", 0.7831, 0.5464, 0.7858], ["Ta", 0.8232, 0.7118, 0.7639], ["O", 0.4148, 0.4225, 0.8646], ["O", 0.5116, 0.5017, 0.9643], ["O", 0.0356, 0.5054, 0.6317], ["Ta", 0.4942, 0.709, 0.728], ["O", 0.6801, 0.7016, 0.7328], ["O", 0.8506, 0.6253, 0.7314], ["O", 0.0318, 0.0354, 0.6368], ["Ta", 0.3069, 0.011, 0.8643], ["O", 0.9896, 0.3952, 0.9138], ["O", 0.4825, 0.2352, 0.6908], ["O", 0.3174, 0.6818, 0.7382], ["Ta", 0.8206, 0.3545, 0.9336], ["O", 0.1831, 0.4954, 0.6792], ["O", 0.1387, 0.0493, 0.6945], ["Ta", 0.9867, 0.6383, 0.6554], ["Ta", 0.6409, 0.0235, 0.7474], ["O", 0.6229, 0.2563, 0.8273], ["O", 0.2585, 0.6501, 0.9108], ["Ta", 0.3506, 0.5319, 0.6611], ["O", 0.7887, 0.0646, 0.7793], ["Ta", 0.4706, 0.8273, 0.8299], ["Ta", 0.2878, 0.7899, 0.7666], ["O", 0.9204, 0.4578, 0.6782], ["Ta", 0.9985, 0.0167, 0.9208], ["O", 0.5396, 0.8666, 0.9121], ["O", 0.3035, 0.0989, 0.8279], ["O", 0.2909, 0.9784, 0.9059], ["Ta", 0.4345, 0.6742, 0.901], ["O", 0.501, 0.0031, 0.9595], ["Ta", 0.737, 0.1965, 0.8076], ["O", 0.5616, 0.9987, 0.8118], ["Ta", 0.6828, 0.0171, 0.9347], ["O", 0.3657, 0.7279, 0.7987], ["O", 0.702, 0.5276, 0.8526], ["Ta", 0.9544, 0.5648, 0.799], ["O", 0.8428, 0.0382, 0.9143], ["O", 0.5922, 0.6361, 0.9126], ["O", 0.6249, 0.952, 0.6273], ["Pr", 0.4435, 0.1855, 0.78], ["O", 0.5725, 0.37, 0.7476], ["O", 0.3069, 0.1939, 0.7367], ["O", 0.7978, 0.6647, 0.9605], ["O", 0.6585, 0.1882, 0.7701], ["Ta", 0.1256, 0.9472, 0.8105], ["Ta", 0.8004, 0.9581, 0.811], ["O", 0.7935, 0.4956, 0.9141], ["O", 0.0125, 0.0047, 0.9595], ["Ta", 0.1473, 0.164, 0.6642], ["O", 0.4994, 0.3527, 0.9202], ["O", 0.9867, 0.7775, 0.7913], ["O", 0.6269, 0.3128, 0.6351], ["O", 0.8377, 0.6208, 0.6347], ["O", 0.7497, 0.7953, 0.7885], ["O", 0.1673, 0.3388, 0.6368], ["Ta", 0.3334, 0.9903, 0.9445], ["O", 0.4804, 0.4837, 0.6366], ["O", 0.2535, 0.8866, 0.7979], ["O", 0.9539, 0.852, 0.9049], ["Ta", 0.6478, 0.5355, 0.9377], ["O", 0.5584, 0.8906, 0.7103], ["O", 0.1884, 0.8415, 0.962], ["O", 0.6921, 0.3733, 0.9611], ["O", 0.3548, 0.651, 0.6329], ["Pr", 0.9092, 0.6591, 0.8752], ["O", 0.9946, 0.4848, 0.961], ["O", 0.4787, 0.3798, 0.8082], ["O", 0.2873, 0.6267, 0.9638], ["Ta", 0.5389, 0.3686, 0.8429], ["O", 0.8074, 0.1871, 0.9607], ["Ta", 0.0054, 0.3654, 0.6617], ["O", 0.1681, 0.1568, 0.903], ["O", 0.5784, 0.8319, 0.7598], ["O", 0.9749, 0.9842, 0.8216], ["O", 0.4224, 0.6885, 0.8628], ["O", 0.1181, 0.8873, 0.854], ["Ta", 0.1388, 0.9984, 0.7353], ["O", 0.781, 0.8269, 0.6811], ["O", 0.139, 0.7862, 0.6369], ["O", 0.0014, 0.6129, 0.8362], ["Ta", 0.1589, 0.4888, 0.9386], ["O", 0.7637, 0.1251, 0.7189], ["O", 0.4203, 0.5024, 0.7308], ["Ta", 0.5008, 0.3315, 0.6578], ["O", 0.3259, 0.1878, 0.6383], ["O", 0.3958, 0.9138, 0.8561], ["Pr", 0.737, 0.0054, 0.6756], ["O", 0.6794, 0.8965, 0.9629], ["O", 0.48, 0.6586, 0.6856], ["Ta", 0.4548, 0.3582, 0.7205], ["O", 0.3319, 0.1392, 0.9611], ["O", 0.4421, 0.9737, 0.7538], ["O", 0.4268, 0.2088, 0.8735], ["O", 0.96, 0.7293, 0.6855], ["O", 0.0101, 0.2029, 0.6802], ["O", 0.1894, 0.8675, 0.7392], ["Ta", 0.7707, 0.6737, 0.6993], ["O", 0.6174, 0.4973, 0.6868], ["O", 0.9493, 0.8977, 0.7434], ["O", 0.6892, 0.1831, 0.916]]}, "definitions": "The barrier for holes is the channel's valence edge less the insulator's, and that for electrons is the insulator's conduction edge less the channel's. By our own rule, the glass's valence edge passes over one filled level for every 20 anions, which in oxides usually puts it 0.2 to 0.7 eV under the highest, and with nitrogen can put it further. Its conduction edge passes over up to as many empty levels that are spread over fewer than ten atoms.", "run_times": ["r²SCAN and HSE06 on the channel's crystal in our DFT code (4 atoms): 11 s on 16 vCPUs (Intel Xeon).", "melt, quench and vibrations of the glass with PET-MAD, 6 runs (102 atoms): 1,433 to 1,548 s each on 4 vCPUs (AMD EPYC).", "r²SCAN relaxation of the glass in our DFT code, 6 runs (102 atoms): 159 to 474 s each on 16 vCPUs (AMD EPYC, Intel Xeon).", "levels of the glass in our DFT code, once with HSE06 and twice with dielectric-dependent PBE0, 6 runs (102 atoms): 271 to 498 s each on 16 vCPUs (AMD EPYC).", "melt and quench of the insulator on the channel with PET-MAD, 10 runs (279 atoms): 609 to 1,985 s each on 16 vCPUs (AMD EPYC, Intel Xeon).", "r²SCAN relaxation of the stack in our DFT code, 10 runs (369 atoms): 540 to 1,091 s each on 16 vCPUs (AMD EPYC, Intel Xeon)."]}